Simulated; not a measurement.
{"formula": "MgNiAl4O8", "space_group": "R3m", "property": "magnetic ground state among collinear orders", "method": {"name": "r²SCAN+U (U = 2.4 eV on Ni)", "program": "dft", "known_error": "On oxides and halides with a U in our tests, it told rightly whether a magnet has a net moment or is an antiferromagnet in 158 of 184, missed measured ordered moments by 0.3 μB on average, and gave an order to 10 of 11 that really have none. Its competing phases and elements may have used one too. Put on one zero, their energies agreed within 0.13 meV per atom in nine of ten, but about one magnetic run in fifty ended in another state."}, "notes": ["The moments are spins alone, and a site's is that within a sphere whose radius is about 0.4 of its atom's shortest bond.", "A label such as O3 counts that element's sites, in the structure's order.", "In our tests on oxides of divalent Mn or Ni, the gap in r²SCAN with a U was mostly too narrow, by up to 1.8 eV."], "caution": "Some of these results are doubtful; see the notes after them.", "values": {"magnetic_order": "antiferromagnetic", "kind_of_order_is_decided_in_this_method": true, "net_moment_μB_per_formula_unit": 0.0, "site_moments_μB": {"Ni": [1.66, -1.66], "O3": [0.03, -0.03], "O4": [0.05, -0.05]}, "list_of_orders": [{"order": "the ground state's order (spins opposed in none of the Ni–Ni pairs at 5.69 Å and all at 5.72 Å)", "energy_meV_per_magnetic_atom": -7.3}, {"order": "spins opposed in 2/3 of the Ni–Ni pairs at 5.69 Å and 2/3 at 5.72 Å", "energy_meV_per_magnetic_atom": -6.1}, {"order": "spins opposed in 2/3 of the Ni–Ni pairs at 5.69 Å and 1/3 at 5.72 Å", "energy_meV_per_magnetic_atom": -3.7}, {"order": "parallel spins", "energy_meV_per_magnetic_atom": 0}]}, "structure": {"cell": {"a": 5.691, "c": 14.063}, "sites": [["Mg", "3a", 0, 0, 0], ["Ni", "3a", 0, 0, 0.3759], ["Al", "3a", 0, 0, 0.7565], ["Al", "9b", 0.1624, 0.8376, 0.2114], ["O", "3a", 0, 0, 0.1376], ["O", "3a", 0, 0, 0.6229], ["O", "9b", 0.1612, 0.8388, 0.4693], ["O", "9b", 0.1797, 0.8203, 0.9494]], "relaxed_in": "r²SCAN+U (U = 2.4 eV on Ni)", "starting_structure": "a calculated one from the Alexandria database"}, "ground_state": {"method": "r²SCAN+U", "program": "dft", "energy_above_hull_meV_per_atom": 36}, "notes_on_the_results": {"notes": ["By their coarse meshes of k-points, the list's energies can be several meV off.", "Spins are parallel out to 5.69 Å, and opposed in all of the Ni–Ni pairs at 5.72 Å and in all at 8.07 Å. The spins form alternating (001) layers, 4.7 Å apart.", "This is the lowest state found from five collinear starts. The list's distances and energies, per Ni, are from rougher runs with fewer k-points, on the structure relaxed from parallel spins. With the full k-points, and relaxed only where that promised a gain, this state lies 7.3 meV per Ni below parallel spins. Relaxing this order promised next to no gain, so its structure is the one to which the parallel start relaxed. The list leaves out the state without moments, which lies at +2395."]}}